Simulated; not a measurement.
{"formula": "MnSiO3", "space_group": "P-1", "property": "magnetic ground state among collinear orders", "method": {"name": "r²SCAN+U (U = 1.7 eV on Mn)", "program": "dft", "known_error": "On oxides and halides with a U in our tests, it told rightly whether a magnet has a net moment or is an antiferromagnet in 158 of 184, missed measured ordered moments by 0.3 μB on average, and gave an order to 10 of 11 that really have none. Its competing phases and elements may have used one too. Put on one zero, their energies agreed within 0.13 meV per atom in nine of ten, but about one magnetic run in fifty ended in another state."}, "notes": ["The moments are spins alone, and a site's is that within a sphere whose radius is about 0.4 of its atom's shortest bond.", "A label such as Mn1 counts that element's sites, in the structure's order.", "In our tests on oxides of divalent Mn or Ni, the gap in r²SCAN with a U was mostly too narrow, by up to 1.8 eV."], "caution": "Some of these results are doubtful; see the notes after them.", "structure": {"cell": {"a": 6.706, "b": 7.642, "c": 11.86, "alpha": 105.6, "beta": 92.3, "gamma": 94.4}, "sites": [["Mn", "2i", 0.0285, 0.1229, 0.1467], ["Mn", "2i", 0.1296, 0.316, 0.4455], ["Mn", "2i", 0.1851, 0.5089, 0.7292], ["Mn", "2i", 0.2004, 0.6986, 0.0278], ["Mn", "2i", 0.3464, 0.9657, 0.2925], ["Si", "2i", 0.1507, 0.076, 0.6538], ["Si", "2i", 0.2456, 0.2545, 0.9091], ["Si", "2i", 0.2989, 0.5486, 0.2662], ["Si", "2i", 0.3628, 0.7404, 0.5335], ["Si", "2i", 0.4967, 0.2237, 0.1226], ["O", "2i", 0.0426, 0.0441, 0.3187], ["O", "2i", 0.0587, 0.1544, 0.9587], ["O", "2i", 0.1063, 0.2515, 0.6107], ["O", "2i", 0.11, 0.4053, 0.2689], ["O", "2i", 0.1858, 0.4511, 0.9032], ["O", "2i", 0.1954, 0.5995, 0.5658], ["O", "2i", 0.2603, 0.6961, 0.1951], ["O", "2i", 0.2664, 0.7982, 0.8704], ["O", "2i", 0.2824, 0.9449, 0.5589], ["O", "2i", 0.2984, 0.1398, 0.7765], ["O", "2i", 0.339, 0.0696, 0.1435], ["O", "2i", 0.3897, 0.6762, 0.3932], ["O", "2i", 0.4196, 0.23, 0.3997], ["O", "2i", 0.4481, 0.2587, 0.9927], ["O", "2i", 0.484, 0.4265, 0.2161]], "relaxed_in": "r²SCAN+U (U = 1.7 eV on Mn)", "starting_structure": "a measured one from the Crystallography Open Database"}, "values": {"magnetic_order": "ferrimagnetic", "kind_of_order_is_decided_in_this_method": false, "net_moment_μB_per_formula_unit": 1.0, "magnetisation_T": 0.2, "site_moments_μB": {"Mn1": 4.24, "Mn2": [4.26, -4.26], "Mn3": [4.21, -4.21], "Mn4": -4.09, "Mn5": 4.18, "O1": [0.07, 0.03], "O4": [0.06, -0.02], "O5": [-0.01, -0.05], "O11": 0.05, "O13": [0.04, 0.0]}, "list_of_orders": [{"order": "spins opposed in all of the Mn1–Mn4 pairs at 3.19 Å, all of the Mn1–Mn5 pairs at 3.20 Å and all of the Mn1–Mn3 pairs at 3.27 Å", "energy_meV_per_magnetic_atom": -6.0}, {"order": "spins opposed in all of the Mn1–Mn4 pairs at 3.19 Å, all of the Mn1–Mn5 pairs at 3.20 Å and none of the Mn1–Mn3 pairs at 3.27 Å", "energy_meV_per_magnetic_atom": -6.0}, {"order": "spins opposed in all of the Mn1–Mn4 pairs at 3.19 Å and none of the Mn1–Mn5 pairs at 3.20 Å", "energy_meV_per_magnetic_atom": -5.8}, {"order": "the ground state's order (spins opposed in all of the Mn1–Mn4 pairs at 3.19 Å and none of the Mn1–Mn5 pairs at 3.20 Å)", "energy_meV_per_magnetic_atom": -5.7}, {"order": "parallel spins", "energy_meV_per_magnetic_atom": 0}]}, "ground_state": {"method": "r²SCAN+U", "program": "dft", "energy_above_hull_meV_per_atom": 0}, "notes_on_the_results": {"notes": ["By their coarse meshes of k-points, the list's energies can be several meV off.", "The magnetic order is undecided, since the lowest states are too close to rank with confidence. One of them has opposed spins and no net moment, and the values are for another. Spins are opposed in all of the Mn1–Mn4 pairs at 3.18 Å and in none of the Mn1–Mn5 pairs at 3.19 Å.", "No state is clearly lower than this one, of those found from 50 collinear starts. The list's distances and energies, per Mn, are from rougher runs with fewer k-points, on the structure relaxed from parallel spins. With the two compared states relaxed and with the full k-points, this state lies 6.1 meV per Mn below parallel spins. The gap depends on the order: in r²SCAN+U and on the same k-points, another state, with opposed spins and no net moment, has a gap that is 0.08 eV wider. The list leaves out further states, from −5.3 up."]}}